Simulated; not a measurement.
{"formula": "Sr3AsI3", "space_group": "P2_1/m", "property": "Bader charges", "method": {"name": "r²SCAN+rVV10, with Bader's analysis of the density", "program": "our DFT code", "known_error": "In our tests on over 100 crystals, our DFT code's and VASP's mean charges of an element differed by 0.01 e in the median, and by about 0.3 e at most, in perchlorates, where our DFT code's match a calculation with all the electrons."}, "notes": ["Sites are numbered by element in the order of the structure's list, and are given only where an element's atoms differ by 0.05 e or more.", "A Bader charge is not an oxidation state: in a salt it's usually smaller, and in an alloy it also counts how the atoms share the space.", "Our own script averages the atoms' charges, and gives any maximum of the density on a bond between two like atoms of a non-metal or metalloid to those atoms.", "The values leave out spin–orbit coupling.", "The remaining notes are on the crystal's structure and ground state.", "The gap in r²SCAN+rVV10 is typically 20 to 30% too narrow, by our tests."], "caution": "The crystal's structure or ground state is in some doubt; see the notes after the results.", "structure": {"cell": {"a": 9.245, "b": 4.618, "c": 12.942, "beta": 92.39}, "sites": [["Sr", "2e", 0.0939, 0.25, 0.3881], ["Sr", "2e", 0.1388, 0.25, 0.8639], ["Sr", "2e", 0.651, 0.25, 0.3674], ["As", "2e", 0.1305, 0.25, 0.628], ["I", "2e", 0.1219, 0.25, 0.1249], ["I", "2e", 0.6126, 0.25, 0.1147], ["I", "2e", 0.6256, 0.25, 0.628]], "relaxed_in": "r²SCAN+rVV10", "starting_structure": "a calculated one from the Alexandria database"}, "values": {"mean_charges_e": {"Sr": 1.48, "As": -2.03, "I": -0.8}, "charges_of_unlike_sites_e": {"I1": -0.8, "I2": -0.77, "I3": -0.83}, "mean_basin_volumes_Å3": {"Sr": 20.7, "As": 46.7, "I": 54.8}}, "ground_state": {"method": "r²SCAN+rVV10", "program": "our DFT code", "energy_above_hull_meV_per_atom": 13, "magnetic_order": "none"}, "notes_on_the_results": {"notes": ["The remaining notes are on the crystal's structure and ground state.", "The crystal lies 13 meV per atom above another structure of this formula, one built by analogy with a form of Ca₃PI₃, in space group I4_132."]}, "run_times": {"this_property": ["Our DFT code, r²SCAN+rVV10 single point with Bader charges (14 atoms, 72 k-points): 21 s on 16 vCPUs (Intel Xeon)."]}}